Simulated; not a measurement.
{"formula": "Cs2NaZrCl6", "space_group": "Fm-3m", "property": "refractive index and optical absorption", "method": {"name": "r²SCAN+rVV10 by independent particles, moved to HSE06's gap, without excitons, local fields, phonons or spin–orbit coupling", "program": "dft", "known_error": "We have no test on magnets, and in our tests on 54 other crystals with direct gaps over 1.2 eV, it missed the refractive index measured below the gap by 3% on average."}, "notes": ["The onsets share the error of HSE06's gap. We have no test on such magnets, and in our tests on 44 magnetic insulators of 3d metals HSE06 missed the measured gap by 0.7 eV on average.", "Coordinates of k are in the reciprocal axes of the conventional cell.", "The remaining notes are on the crystal's structure and ground state.", "Without a U, the gap in r²SCAN+rVV10 of a compound with moments on an open d shell can be several times too narrow.", "r²SCAN+rVV10 can choose the wrong magnetic order, or give one to a crystal that really has none."], "caution": "Some of these results are doubtful; see the notes after them.", "values": {"refractive_index_at_long_wavelengths": 1.79, "electronic_permittivity": 3.2, "refractive_index_at_589_nm": 1.62, "abbe_number": null, "onset_of_direct_absorption_at_1_per_μm_eV": 1.66, "onset_above_band_gap_eV": 0.2, "onset_of_direct_absorption_at_10_per_μm_eV": 1.66, "direct_absorption_at_589_nm_per_μm": 0, "efficiency_of_an_ideal_solar_cell_0.5_μm_thick_by_direct_absorption_percent": 6.9}, "structure": {"cell": {"a": 10.497}, "sites": [["Cs", "8c", 0.25, 0.25, 0.25], ["Na", "4a", 0, 0, 0], ["Zr", "4b", 0.5, 0.5, 0.5], ["Cl", "24e", 0.2577, 0, 0]], "relaxed_in": "r²SCAN+rVV10", "starting_structure": "a calculated one from the Alexandria database"}, "ground_state": {"method": "r²SCAN+rVV10", "program": "dft", "energy_above_hull_meV_per_atom": 16, "magnetic_order": "ferromagnetic", "kind_of_order_is_decided_in_this_method": false}, "notes_on_the_results": {"notes": ["Every transition is moved up by 1.05 eV, which makes the least direct gap 1.66 eV, as in HSE06. The band gap in HSE06 is 1.46 eV, and without phonons nothing is absorbed between the two.", "The transition across r²SCAN+rVV10's least direct gap, at a point near k = (0.63, 0.24, 0.24), is weak: its Kane energy 2|p|²/m is 0.04 eV, as a mean over polarisations. No transition at that point up to 3.0 eV higher has a mean Kane energy of 1 eV. But absorption is strong just above that gap, so the transition across the least direct gap doesn't describe the edge.", "Up to 9 eV, the mean ε₂, smoothed by 0.1 eV, has a peak of 2.8 at 6.5 eV.", "The mean index rises by 0.3646 from 656 to 486 nm, for an Abbe number of 1.7, which doesn't count, since the crystal absorbs at or near those wavelengths.", "Sunlight (AM1.5G) offers 30.5 mA/cm² above the band gap of 1.46 eV, of which a film 500 nm thick on a mirror, with no reflection at its front, absorbs 6.6 by direct transitions. With only the radiative loss of a perfect absorber with that gap, a film's efficiency would be 6.9%. That is as uncertain as the absorption near the edge.", "The shift exceeds the gap that it corrects, so the strength of the absorption near the edge is uncertain. Where that absorption is strong, the index is uncertain too, even at long wavelengths. In a magnet one shift for all transitions is crude, and those within an ion's own shell, which colour many such crystals, are missing. Its magnetic order, with its orbitals, has less symmetry than the given structure, and so adds to any difference between polarisations. Domains, or warmth, would average that part out.", "The order of its spins splits polarisations that the given structure makes alike, so the spread of the onsets is unsure, and the birefringence may owe something to that order.", "The remaining notes are on the crystal's structure and ground state.", "The magnetic order is undecided, since the lowest states are too close to rank with confidence.", "A distortion to a lower symmetry strains the crystal by up to 1.7% and shifts atoms by up to 0.04 Å, which is averaged out in the structure that is given."]}, "run_times": {"this_property": ["HSE06 single point with band energies (10 atoms, 3×3×3 k-mesh, bands at 5 k-points, spin-polarised): 38 s on 16 vCPUs (Intel Xeon).", "r²SCAN+rVV10 single point with independent-particle optics (10 atoms, 5×5×5 k-mesh, 98 bands, k·p interpolation between the k-points, spin-polarised): 56 s on 4 vCPUs (Intel Xeon).", "r²SCAN+rVV10 single point with independent-particle optics (10 atoms, 5×5×5 k-mesh, 1 k-point for the optics, 22 empty bands, spin-polarised): 55 s on 4 vCPUs (Intel Xeon).", "Together these used 18 vCPU-minutes."]}}